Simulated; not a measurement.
{"formula": "Y2Rh3ZnSi4", "space_group": "P-4m2", "property": "Bader charges", "method": {"name": "r²SCAN, with Bader's analysis of the density", "program": "our DFT code", "known_error": "In our tests on over 100 crystals, our DFT code's and VASP's mean charges of an element differed by 0.01 e in the median, and by about 0.3 e at most, in perchlorates, where our DFT code's match a calculation with all the electrons."}, "notes": ["Sites are numbered by element in the order of the structure's list, and are given only where an element's atoms differ by 0.05 e or more.", "A Bader charge is not an oxidation state: in a salt it's usually smaller, and in an alloy it also counts how the atoms share the space.", "Our own script averages the atoms' charges, and gives any maximum of the density on a bond between two like atoms of a non-metal or metalloid to those atoms.", "Electrons between the atoms, as in an electride, count as an atom's unless the density has a maximum there."], "structure": {"cell": {"a": 4.072, "c": 10.011}, "sites": [["Y", "2g", 0, 0.5, 0.2542], ["Rh", "1a", 0, 0, 0], ["Rh", "2g", 0, 0.5, 0.6238], ["Zn", "1b", 0.5, 0.5, 0], ["Si", "1c", 0.5, 0.5, 0.5], ["Si", "1d", 0, 0, 0.5], ["Si", "2g", 0, 0.5, 0.8591]], "relaxed_in": "r²SCAN", "starting_structure": "a calculated one from the Alexandria database"}, "values": {"mean_charges_e": {"Y": 1.77, "Rh": -1.54, "Zn": 0.08, "Si": 0.25}, "charges_of_unlike_sites_e": {"Rh1": -1.07, "Rh2": -1.77, "Si1": 0.66, "Si2": 0.61, "Si3": -0.13}, "mean_basin_volumes_Å3": {"Y": 14.8, "Rh": 21.3, "Zn": 13.9, "Si": 14.6}}, "ground_state": {"method": "r²SCAN", "program": "our DFT code", "energy_above_hull_meV_per_atom": 73, "magnetic_order": "none"}, "run_times": {"this_property": ["Our DFT code, r²SCAN single point with Bader charges (10 atoms, 576 k-points): 41 s on 4 vCPUs (AMD EPYC)."]}}